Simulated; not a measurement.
{"formula": "K2Zr(AsO4)2", "space_group": "P-3", "property": "electric field gradients and quadrupole couplings", "method": {"name": "r²SCAN", "program": "dft", "known_error": "In our tests on 74 crystals, 83 quadrupole couplings of various elements lay typically 10% from the measured ones, and within 25% four times in five, though small ones can be far off."}, "notes": ["The gradients are for atoms at rest. Vzz is the tensor's principal value of largest size. A coupling is the size of eQVzz/h, for the isotope's tabulated quadrupole moment Q (Stone, IAEA, INDC(NDS)-0833, 2021). A site's number counts its element's sites in the structure's order.", "The remaining notes are on the crystal's structure and ground state.", "The gap in r²SCAN is typically 20 to 30% too narrow, by our tests."], "structure": {"cell": {"a": 5.281, "c": 9.32}, "sites": [["K", "2d", "1/3", "2/3", 0.3518], ["Zr", "1a", 0, 0, 0], ["As", "2d", "1/3", "2/3", 0.8084], ["O", "2d", "1/3", "2/3", 0.6304], ["O", "6g", 0.0546, 0.3447, 0.8687]], "relaxed_in": "r²SCAN", "starting_structure": "a calculated one, made by putting other elements into a structure from the Materials Project or the Crystallography Open Database and relaxing it with the learned potential PET-OMat"}, "values": {"sites": {"K": {"Vzz_1e21_V_per_m2": -2.47, "asymmetry": 0.0, "isotope": "39K", "quadrupole_coupling_size_MHz": 3.6, "highest_NQR_line_MHz": 1.8}, "Zr": {"Vzz_1e21_V_per_m2": -0.79, "asymmetry": 0.0, "isotope": "91Zr", "quadrupole_coupling_size_MHz": 3.36, "highest_NQR_line_MHz": 1.01}, "As": {"Vzz_1e21_V_per_m2": -6.26, "asymmetry": 0.0, "Vzz_axis": "along c (towards a neighbouring O)", "isotope": "75As", "quadrupole_coupling_size_MHz": 47.1, "highest_NQR_line_MHz": 23.5}, "O1": {"Vzz_1e21_V_per_m2": 12.9, "asymmetry": 0.0, "isotope": "17O", "quadrupole_coupling_size_MHz": 8.0, "highest_NQR_line_MHz": 2.4}, "O2": {"Vzz_1e21_V_per_m2": 12.2, "asymmetry": 0.11, "isotope": "17O", "quadrupole_coupling_size_MHz": 7.58, "highest_NQR_line_MHz": 2.27}}}, "ground_state": {"method": "r²SCAN", "program": "dft", "energy_above_hull_meV_per_atom": 0, "magnetic_order": "none"}, "notes_on_the_results": {"notes": ["By Löwdin's projections, As's p orbital along the axis of Vzz holds 0.66 electrons, and the two across it 0.68 each on average. These counts move charge from anions to cations, so they compare only between sites with like neighbours, and to about 0.03 electron. In our tests an imbalance of under 0.2 electron followed the gradient poorly."]}, "run_times": {"this_property": ["r²SCAN single point with electric field gradients (13 atoms, 196 k-points): 14 s on 4 vCPUs (Intel Xeon).", "r²SCAN single point (13 atoms, 196 k-points): 24 s on 4 vCPUs (Intel Xeon).", "Together these used 2.5 vCPU-minutes."]}}